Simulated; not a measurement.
{"formula": "Ba2Ag5AmS6", "space_group": "C2/m", "property": "magnetic ground state among collinear orders", "method": {"name": "r²SCAN", "program": "dft", "known_error": "On compounds of Ce, Yb and the actinides in our tests, it told rightly whether a magnet has a net moment or is an antiferromagnet in 29 of 41, and gave moments to 30 of 43 that have no magnetic order."}, "notes": ["The moments are spins alone, and a site's is that within a sphere whose radius is about 0.4 of its atom's shortest bond.", "A label such as S1 counts that element's sites, in the structure's order.", "The values with spin–orbit coupling rest on a further run, with no atom moved and the spins started along c. All the others leave it out.", "The polarisation is averaged over about 0.1 eV.", "Nearly all the compounds of Am from which the hull is built are copies of like elements' compounds, so a missing competing phase is likelier than usual.", "A partly filled 5f shell has several states in r²SCAN, and a calculation can end in one that is up to 0.1 eV per atom above the lowest, with another gap and another ranking of the magnetic orders. In our tests against measurement, r²SCAN bound trivalent americium too weakly, by about 0.8 eV for each Am atom, and tetravalent by 0.4. So it can make americium divalent where it really isn't.", "The moments on americium are the spins alone, without the orbital moment. In trivalent americium, the usual kind, the orbital moment cancels the spin, so americium may really have no moment.", "r²SCAN can give a metal moments that are too large, or that the real one lacks, and can choose the wrong order."], "caution": "Some of these results are doubtful; see the notes after them.", "values": {"magnetic_order": "ferromagnetic", "kind_of_order_is_decided_in_this_method": false, "net_moment_μB_per_formula_unit": 6.0, "magnetisation_T": 0.21, "site_moments_μB": {"Am": 5.89, "S1": -0.06, "S3": -0.03}, "spin_polarisation_at_fermi_level_percent": 100, "whole_band_gap_of_the_insulating_spin_eV": 1.93, "with_spin_orbit": {"sizes_of_spin_moments_μB": {"Am": 5.68}, "net_spin_moment_μB_per_formula_unit": 5.84}, "without_it_on_the_same_k_points": {"sizes_of_spin_moments_μB": {"Am": 5.89}, "net_spin_moment_μB_per_formula_unit": 6.0}, "list_of_orders": [{"order": "parallel spins", "energy_meV_per_magnetic_atom": 0}, {"order": "spins opposed in none of the Am–Am pairs at 4.23 Å, none at 7.31 Å and all at 11.18 Å", "energy_meV_per_magnetic_atom": 0.6}, {"order": "spins opposed in none of the Am–Am pairs at 4.23 Å, all at 7.31 Å and none at 11.18 Å", "energy_meV_per_magnetic_atom": 3.9}, {"order": "spins opposed in none of the Am–Am pairs at 4.23 Å, all at 7.31 Å and all at 11.18 Å", "energy_meV_per_magnetic_atom": 4.6}, {"order": "spins opposed in all of the Am–Am pairs at 4.23 Å, half at 7.31 Å and none at 11.18 Å", "energy_meV_per_magnetic_atom": 10.9}]}, "structure": {"cell": {"a": 13.995, "b": 4.229, "c": 11.181, "beta": 94.63}, "sites": [["Ag", "2a", 0, 0, 0], ["Ag", "4i", 0.0192, 0, 0.2542], ["Ag", "4i", 0.3556, 0, 0.0389], ["Ba", "4i", 0.2525, 0, 0.705], ["Am", "2d", 0, 0.5, 0.5], ["S", "4i", 0.1279, 0, 0.452], ["S", "4i", 0.1581, 0, 0.1], ["S", "4i", 0.4131, 0, 0.263]], "relaxed_in": "r²SCAN", "starting_structure": "a guess, made by putting other elements into another crystal's structure, with its cell estimated from like compounds, by learned potentials and a fit to DFT's volumes"}, "ground_state": {"method": "r²SCAN", "program": "dft", "energy_above_hull_meV_per_atom": 0}, "notes_on_the_results": {"notes": ["By their coarse meshes of k-points, the list's energies can be several meV off.", "The magnetic order is undecided, since the lowest states are too close to rank with confidence. One of them has opposed spins and no net moment, and the values are for another.", "This is the lowest state found from seven collinear starts. The list's distances and energies, per Am, are from rougher runs with fewer k-points, on the structure relaxed from parallel spins. With the full k-points, and relaxed only where that promised a gain, the best other state lies 1.1 meV per Am higher. The list leaves out further states, from +11.2 up.", "It is a half-metal, with its gap in the minority spin. r²SCAN puts the filled 5f levels of americium too high and the empty ones too low, which can close a gap, and then makes its magnetic order and spin polarisation unreliable.", "The ground state's bands, in r²SCAN, touch or overlap only slightly, and that functional can close a real gap.", "Spin–orbit coupling takes the ground state's density of states at the Fermi level from 0.15 to 0.18 per eV per atom."]}}